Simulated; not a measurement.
{"formula": "Rb3AcNb2O8", "space_group": "P-3m1", "property": "band gap", "method": {"name": "HSE06, without phonons or spin–orbit coupling, but for the values that name the coupling", "program": "dft"}, "notes": ["The change that spin–orbit coupling makes to the gap is from HSE06 made self-consistent with it."], "values": {"band_gap_eV": 5.73, "gap_type": "indirect", "valence_top_at": "M", "conduction_bottom_at": "Γ", "least_direct_gap_eV": 5.79, "least_direct_gap_at": "Γ", "band_gap_with_spin_orbit_eV": 5.74, "least_direct_gap_with_spin_orbit_eV": 5.78}, "structure": {"cell": {"a": 6.426, "c": 8.069}, "sites": [["Rb", "1a", 0, 0, 0], ["Rb", "2d", "1/3", "2/3", 0.3207], ["Ac", "1b", 0, 0, 0.5], ["Nb", "2d", "1/3", "2/3", 0.7731], ["O", "2d", "1/3", "2/3", 0.995], ["O", "6i", 0.1765, 0.8235, 0.6884]], "relaxed_in": "r²SCAN", "starting_structure": "a calculated one from the Alexandria database"}, "ground_state": {"method": "r²SCAN", "program": "dft", "energy_above_hull_meV_per_atom": 21, "band_gap_eV": 4.85, "band_gap_with_spin_orbit_eV": 4.85, "magnetic_order": "none"}, "notes_on_the_results": {"on_the_method": {"known_error": "In our tests on 35 oxides of early transition metals to which it gave over 4 eV, HSE06's gap was always wider than the measured one, mostly an edge of absorption, by 1.0 eV on average."}}, "run_times": {"this_property": ["HSE06 single point with band energies, 2 runs (14 atoms, 18 k-points): 14 s (bands at 1 k-point) and 20 s (bands at 2 k-points) on 16 vCPUs (AMD EPYC).", "HSE06+SOC single point with band energies (14 atoms, 18 k-points, bands at 1 k-point): 4.1 min on 32 vCPUs (AMD EPYC).", "Together these used 2.3 vCPU-hours."]}}